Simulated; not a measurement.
{"material": "amorphous Co₇₇Ta₁₅Cr₈", "nominal_atomic_percent": {"Co": 77.0, "Cr": 8.0, "Ta": 15.0}, "how_its_cells_were_made": "The learned potential PET-OMat-S 1.0 cooled 4 melts of about 100 atoms (starting temperature 1800 to 2000 K) at 14 to 47 K/ps, with its pressure corrected to DFT's, to 45% of their starting temperature, and then to 300 K in a few ps. VASP, in r²SCAN at one k-point, with collinear spin from a ferromagnetic start, then relaxed each glass's atoms and volume at 0 K. So fast a quench leaves more disorder than a real glass has, and the composition may really crystallise or unmix.", "cell": "Number 1 of 4. One cell's values scatter about the glass's.", "atoms_in_the_cell": {"Co": 77, "Cr": 8, "Ta": 15}, "structure": {"method": "A learned potential's quench, relaxed in r²SCAN by VASP.", "cubic_cell_side_angstrom": 10.661, "positions_angstrom": {"Co": [[10.21, 4.87, 8.42], [9.32, 3.11, 1.52], [0.32, 9.93, 7.77], [4.83, 4.36, 5.77], [7.97, 3.72, 8.28], [6.87, 5.3, 6.78], [1.47, 3.36, 8.78], [2.74, 0.55, 4.96], [7.89, 6.43, 4.72], [6.83, 0.84, 5.37], [2.71, 3.16, 4.9], [2.38, 8.0, 7.41], [3.59, 2.08, 8.98], [9.13, 10.23, 6.26], [9.82, 3.19, 9.89], [0.99, 5.18, 10.27], [4.09, 7.13, 2.69], [0.24, 3.49, 3.58], [1.68, 9.28, 9.66], [5.75, 0.9, 0.85], [2.47, 7.05, 9.77], [2.72, 3.83, 2.56], [1.85, 5.69, 8.0], [6.75, 2.81, 1.86], [6.53, 6.88, 2.86], [9.21, 5.88, 6.75], [6.09, 5.37, 9.5], [1.33, 0.22, 1.05], [4.04, 2.52, 1.16], [9.78, 8.47, 4.07], [0.83, 9.5, 5.59], [1.87, 1.86, 6.98], [8.76, 8.08, 0.07], [2.98, 5.89, 5.86], [4.15, 5.18, 3.79], [9.46, 8.01, 6.29], [2.07, 1.66, 3.02], [7.16, 6.57, 0.69], [7.69, 4.24, 0.1], [6.55, 4.51, 4.08], [4.95, 8.88, 6.98], [10.15, 9.46, 1.84], [8.2, 6.25, 8.91], [3.84, 0.05, 2.48], [1.03, 1.08, 9.27], [4.85, 10.29, 5.15], [1.04, 7.54, 3.02], [6.36, 0.29, 3.17], [10.22, 9.7, 10.1], [9.92, 1.08, 0.28], [4.0, 8.75, 9.4], [7.75, 1.95, 10.31], [9.21, 7.08, 2.22], [9.44, 5.69, 0.14], [10.43, 1.3, 2.57], [7.17, 7.53, 6.96], [5.36, 0.03, 9.09], [8.9, 4.03, 5.43], [8.72, 8.97, 8.35], [1.25, 10.1, 3.36], [6.61, 1.71, 8.08], [8.97, 0.02, 3.94], [6.73, 3.08, 5.97], [7.78, 8.97, 2.26], [0.47, 7.47, 0.6], [0.88, 7.05, 5.89], [3.15, 3.89, 7.26], [5.68, 2.93, 10.14], [6.92, 10.17, 7.32], [10.31, 2.63, 7.56], [1.85, 5.6, 3.88], [5.26, 8.83, 3.44], [8.29, 4.91, 2.55], [8.6, 1.8, 6.36], [4.62, 6.86, 0.13], [7.61, 10.19, 10.33], [5.4, 3.77, 8.01]], "Cr": [[10.1, 5.85, 4.25], [9.04, 0.81, 8.59], [0.28, 5.22, 1.95], [2.57, 5.92, 1.32], [5.38, 6.88, 5.21], [3.42, 0.31, 10.62], [8.15, 0.69, 1.74], [8.23, 2.39, 3.75]], "Ta": [[4.47, 6.47, 7.81], [0.04, 7.38, 8.7], [5.36, 4.85, 1.58], [2.94, 10.4, 7.71], [4.5, 1.8, 6.5], [0.22, 1.49, 5.13], [4.94, 2.34, 3.64], [6.44, 8.14, 9.21], [5.56, 9.14, 1.05], [3.51, 4.51, 9.91], [7.25, 8.92, 4.89], [0.77, 4.38, 6.09], [2.61, 8.68, 1.33], [1.36, 2.81, 0.71], [3.01, 8.39, 4.79]]}}, "density": {"method": "The volume that VASP's r²SCAN gave after the learned potential's quench.", "known_error": "Against 31 measured amorphous metals it was 3% high on average, and its root-mean-square error in a change was 9%.", "g_per_cm3": 10.5}}